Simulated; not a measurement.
{"series": "Cs at charge +1 in amorphous films", "what_changes": "the film", "about": "These values are gathered from the members' own records, and the series may have further members that aren't given here. A pair of members is compared in the methods that have both. The methods disagree on it if two put it in opposite orders, each by more than any stated margin, and it's otherwise too close to tell if one is within that margin. Signs are counted likewise. A percentage is null where the mean size is within the margin. Agreement between methods doesn't show that they're right.", "quantities": [{"quantity": "the barrier to moving 10 Å from the lowest site, in eV", "methods_and_checks": ["Plane-wave PAW DFT, at Γ, as means over one to four periodic amorphous cells. The cells were quenched by a learned potential, or built by bond switching with an assumed chemistry and annealed by one, and then relaxed by DFT. r²SCAN found the structures. The other methods are single points at its lowest sites and its one or two highest tops, and may themselves prefer others. DD-PBE0 is PBE0 with 1/ε∞ of exact exchange. The guest is one added atom, and a charge is the whole cell's. The barriers missed their check, as singly charged ions' barriers in SiO₂ and As₂Se₃ were about a quarter too low, and most other films and charges are unchecked. Cells scatter by about 20%, and barriers over 2.8 eV are usually too high, as lower chains are missed."], "members": [{"member": "amorphous AlN", "note": "Some have doubts on their state or path.", "r²SCAN": 6.55, "r²SCAN+rVV10": 6.59, "PBEsol": 6.2, "HSE06": 6.4}, {"member": "amorphous Al₂O₃", "note": "Some have doubts on their state or path.", "r²SCAN": 6.04, "r²SCAN+rVV10": 6.08, "PBEsol": 5.63, "HSE06": 5.76, "DD-PBE0": 5.7}, {"member": "amorphous Al₂SiO₅", "r²SCAN": 3.93, "r²SCAN+rVV10": 3.92, "PBEsol": 3.52, "DD-PBE0": 3.83}, {"member": "amorphous Al₃O₃N", "note": "Some have doubts on their state or path.", "r²SCAN": 4.85, "r²SCAN+rVV10": 4.85, "PBEsol": 4.51, "HSE06": 4.77, "DD-PBE0": 4.79}, {"member": "amorphous As₂Se₃", "r²SCAN+rVV10": 1.45, "HSE06": 1.55, "DD-PBE0": 1.34}, {"member": "amorphous CaMgSi₂O₆", "note": "Some have doubts on their state or path.", "r²SCAN": 3.89, "r²SCAN+rVV10": 3.9, "PBEsol": 3.53, "HSE06": 3.81}, {"member": "amorphous Ga₂O₃", "note": "Some have doubts on their state or path.", "PBEsol": 5.88, "DD-PBE0": 6.19}, {"member": "amorphous GeO₂", "r²SCAN": 1.43, "PBEsol": 1.2, "HSE06": 1.51}, {"member": "amorphous GeSe", "note": "Some have doubts on their state or path.", "r²SCAN": 2.0, "r²SCAN+rVV10": 2.0, "PBEsol": 1.51, "DD-PBE0": 1.8}, {"member": "amorphous GeSe₂", "note": "Some have doubts on their state or path.", "r²SCAN": 1.27, "r²SCAN+rVV10": 1.26, "PBEsol": 0.86, "DD-PBE0": 1.21}, {"member": "amorphous GeS₂", "note": "r²SCAN's cells give 0.80 and 0.95. Some have doubts on their state or path.", "r²SCAN": 0.88, "r²SCAN+rVV10": 0.86, "PBEsol": 0.57, "HSE06": 0.83, "DD-PBE0": 0.83}, {"member": "amorphous Ge₂As₃Se₅", "note": "Some have doubts on their state or path.", "r²SCAN": 1.33, "r²SCAN+rVV10": 1.33, "HSE06": 1.26}, {"member": "amorphous HfAl₂O₅", "note": "Some have doubts on their state or path.", "r²SCAN": 4.69, "r²SCAN+rVV10": 4.7, "PBEsol": 4.24, "HSE06": 4.63, "DD-PBE0": 4.69}, {"member": "amorphous HfO₂", "note": "Some have doubts on their state or path.", "r²SCAN": 6.72, "r²SCAN+rVV10": 6.72, "PBEsol": 5.99, "HSE06": 6.66, "DD-PBE0": 6.7}, {"member": "amorphous HfSiO₄", "note": "Some have doubts on their state or path.", "r²SCAN": 4.18, "PBEsol": 3.64}, {"member": "amorphous Hf₂Si₂O₅N₂", "note": "Some have doubts on their state or path.", "r²SCAN": 5.64, "r²SCAN+rVV10": 5.64, "PBEsol": 5.03, "HSE06": 5.44, "DD-PBE0": 5.44}, {"member": "amorphous InGaZnO₄", "note": "Some have doubts on their state or path.", "r²SCAN": 3.76, "r²SCAN+rVV10": 3.76, "PBEsol": 3.45}, {"member": "amorphous In₂O₃", "PBEsol": 3.59}, {"member": "amorphous LaAlO₃", "note": "Some have doubts on their state or path.", "PBEsol": 3.5, "HSE06": 3.84}, {"member": "amorphous La₂Hf₂O₇", "r²SCAN": 4.11, "r²SCAN+rVV10": 4.11}, {"member": "amorphous La₂O₃", "note": "Cell 2 partly crystallised and is left out, though other metals' means in this film may include it. Cell 3 partly crystallised and is left out, though other metals' means in this film may include it.", "r²SCAN+rVV10": 2.95, "PBEsol": 2.84, "HSE06": 3.13, "DD-PBE0": 3.13}, {"member": "amorphous La₂Si₂O₇", "note": "Some have doubts on their state or path.", "r²SCAN": 3.23, "r²SCAN+rVV10": 3.2, "PBEsol": 2.87, "HSE06": 3.25, "DD-PBE0": 3.23}, {"member": "amorphous MgAl₂O₄", "r²SCAN": 4.23, "r²SCAN+rVV10": 4.21, "HSE06": 4.18, "DD-PBE0": 4.35}, {"member": "amorphous MgSiO₃", "note": "Some have doubts on their state or path.", "PBEsol": 3.31, "HSE06": 3.51, "DD-PBE0": 3.48}, {"member": "amorphous Na₂Si₂O₅", "note": "Some have doubts on their state or path.", "r²SCAN": 1.59, "r²SCAN+rVV10": 1.58, "HSE06": 1.59}, {"member": "amorphous Nb₂O₅", "note": "Some have doubts on their state or path.", "r²SCAN": 3.54, "r²SCAN+rVV10": 3.57, "PBEsol": 3.21, "HSE06": 3.19, "DD-PBE0": 3.22}, {"member": "amorphous Sc₂O₃", "note": "Some have doubts on their state or path.", "r²SCAN": 5.06, "r²SCAN+rVV10": 5.11, "PBEsol": 4.36, "HSE06": 4.76, "DD-PBE0": 4.8}, {"member": "amorphous SiBCN with 8% H", "note": "Some have doubts on their state or path.", "r²SCAN": 2.52, "r²SCAN+rVV10": 2.52, "PBEsol": 2.17, "HSE06": 2.39, "DD-PBE0": 2.39}, {"member": "amorphous SiOCN with 11% H", "r²SCAN+rVV10": 2.27, "PBEsol": 2.02, "HSE06": 2.25, "DD-PBE0": 2.18}, {"member": "amorphous SiO₂", "r²SCAN+rVV10": 1.83, "PBEsol": 1.62, "HSE06": 1.9, "DD-PBE0": 1.83}, {"member": "amorphous SiO₂ of low density", "note": "r²SCAN's cells give 0.45 and 0.14. Some have doubts on their state or path.", "r²SCAN": 0.29, "r²SCAN+rVV10": 0.25, "PBEsol": 0.27, "DD-PBE0": 0.27}, {"member": "amorphous SiO₂ of ordinary density, built by bond switching", "r²SCAN": 2.01, "r²SCAN+rVV10": 1.95, "PBEsol": 1.73, "HSE06": 2.07, "DD-PBE0": 1.99}, {"member": "amorphous SiO₂ with one OH group to six Si", "note": "Some have doubts on their state or path.", "r²SCAN": 2.09, "r²SCAN+rVV10": 2.03, "PBEsol": 1.87, "HSE06": 2.14}, {"member": "amorphous SiOₓ with x = 1.5", "r²SCAN+rVV10": 2.81, "HSE06": 2.86}, {"member": "amorphous SiOₓ with x = 1.75", "PBEsol": 1.82, "HSE06": 2.02, "DD-PBE0": 1.9}, {"member": "amorphous Si₂N₂O", "note": "Some have doubts on their state or path.", "r²SCAN+rVV10": 7.51, "PBEsol": 6.86, "HSE06": 7.29, "DD-PBE0": 7.29}, {"member": "amorphous Si₃N₄", "note": "Some have doubts on their state or path.", "r²SCAN": 7.88, "r²SCAN+rVV10": 7.87, "PBEsol": 7.04, "HSE06": 7.74, "DD-PBE0": 7.75}, {"member": "amorphous Si₄O₅N₂", "note": "Some have doubts on their state or path.", "r²SCAN": 3.23, "PBEsol": 2.81, "HSE06": 3.2, "DD-PBE0": 3.19}, {"member": "amorphous SnO₂", "note": "Some have doubts on their state or path.", "r²SCAN+rVV10": 6.02, "PBEsol": 5.46, "HSE06": 5.85, "DD-PBE0": 5.88}, {"member": "amorphous SrTiO₃", "note": "Some have doubts on their state or path.", "r²SCAN": 2.76, "r²SCAN+rVV10": 2.79, "PBEsol": 2.36, "HSE06": 2.63, "DD-PBE0": 2.65}, {"member": "amorphous Ta₂O₅", "note": "Some have doubts on their state or path.", "r²SCAN": 3.71, "HSE06": 3.74, "DD-PBE0": 3.73}, {"member": "amorphous Ta₃N₅", "note": "Some have doubts on their state or path.", "r²SCAN+rVV10": 7.1, "PBEsol": 6.08, "HSE06": 6.86}, {"member": "amorphous TeO₂", "r²SCAN": 2.74, "r²SCAN+rVV10": 2.74, "PBEsol": 2.5, "HSE06": 2.75}, {"member": "amorphous TiO₂", "note": "Some have doubts on their state or path.", "PBEsol": 4.36, "DD-PBE0": 4.88}, {"member": "amorphous TiSi₂O₆", "note": "Some have doubts on their state or path.", "r²SCAN": 2.5, "r²SCAN+rVV10": 2.46, "PBEsol": 2.18, "HSE06": 2.56, "DD-PBE0": 2.58}, {"member": "amorphous WO₃", "note": "r²SCAN's cells give 0.73 and 0.49.", "r²SCAN": 0.61, "r²SCAN+rVV10": 0.54, "PBEsol": 0.56, "HSE06": 0.72, "DD-PBE0": 0.71}, {"member": "amorphous Y₂O₃", "note": "Cell 1 partly crystallised and is left out, though other metals' means in this film may include it.", "r²SCAN+rVV10": 2.93, "PBEsol": 2.76, "HSE06": 3.03, "DD-PBE0": 3.04}, {"member": "amorphous Y₂Si₂O₇", "note": "Some have doubts on their state or path.", "r²SCAN": 3.97, "r²SCAN+rVV10": 3.95, "HSE06": 4.0}, {"member": "amorphous ZnSnO₃", "note": "Some have doubts on their state or path.", "r²SCAN+rVV10": 4.53, "HSE06": 4.32, "DD-PBE0": 4.35}, {"member": "amorphous Zn₂SiO₄", "note": "Some have doubts on their state or path.", "r²SCAN": 4.0, "r²SCAN+rVV10": 3.98, "PBEsol": 3.58, "DD-PBE0": 4.04}, {"member": "amorphous ZrO₂", "note": "Some have doubts on their state or path.", "r²SCAN": 5.49, "r²SCAN+rVV10": 5.46, "HSE06": 5.69, "DD-PBE0": 5.64}, {"member": "amorphous ZrSiO₄", "r²SCAN+rVV10": 4.1, "HSE06": 4.01, "DD-PBE0": 4.02}, {"member": "amorphous Zr₂Al₂O₇", "note": "Some have doubts on their state or path.", "r²SCAN+rVV10": 8.55, "PBEsol": 7.63, "HSE06": 8.27}, {"member": "borophosphosilicate glass with three B and two P to 14 Si", "r²SCAN": 2.02, "DD-PBE0": 2.13}, {"member": "borosilicate glass with four B to 15 Si", "note": "Some have doubts on their state or path.", "r²SCAN+rVV10": 1.87, "PBEsol": 1.65, "HSE06": 1.95}, {"member": "densified amorphous SiO₂", "note": "Some have doubts on their state or path.", "PBEsol": 3.26, "DD-PBE0": 3.73}, {"member": "fluorosilicate glass (SiOF) with 7% F", "r²SCAN": 1.78, "r²SCAN+rVV10": 1.73, "PBEsol": 1.55}, {"member": "hydrogenated amorphous carbon (a-C:H) with 36% H", "PBEsol": 2.59, "HSE06": 2.87}, {"member": "hydrogenated amorphous silicon carbide (SiC:H) with 42% H", "note": "Some have doubts on their state or path.", "PBEsol": 2.31, "HSE06": 2.57, "DD-PBE0": 2.57}, {"member": "hydrogenated amorphous silicon carbonitride (SiCN:H) with 21% H", "note": "Some have doubts on their state or path.", "r²SCAN": 4.93, "r²SCAN+rVV10": 4.89, "PBEsol": 4.32, "HSE06": 4.86, "DD-PBE0": 4.85}, {"member": "hydrogenated amorphous silicon carbonitride (SiCN:H) with 39% H", "note": "Some have doubts on their state or path.", "r²SCAN": 1.08, "r²SCAN+rVV10": 1.08, "HSE06": 1.03, "DD-PBE0": 1.02}, {"member": "hydrogenated amorphous silicon nitride (SiN:H) with 20% H", "note": "Some have doubts on their state or path.", "r²SCAN+rVV10": 4.9, "HSE06": 4.77, "DD-PBE0": 4.8}, {"member": "hydrogenated amorphous silicon, with 10% H", "note": "Some have doubts on their state or path.", "r²SCAN": 4.23, "PBEsol": 3.4}, {"member": "organosilicate glass (SiCOH) with CH₂ as a quarter of its bridges", "note": "Some have doubts on their state or path.", "r²SCAN": 1.49, "r²SCAN+rVV10": 1.45, "HSE06": 1.55, "DD-PBE0": 1.49}, {"member": "organosilicate glass (SiCOH) with one methyl group to three Si", "note": "Some have doubts on their state or path.", "r²SCAN": 0.88, "r²SCAN+rVV10": 0.86, "PBEsol": 0.77, "HSE06": 0.9}, {"member": "organosilicate glass (SiCOH) with two methyl groups to three Si", "r²SCAN": 0.9, "r²SCAN+rVV10": 0.94, "PBEsol": 0.83, "DD-PBE0": 0.87}, {"member": "phosphosilicate glass with one P to eight Si", "HSE06": 2.09}, {"member": "porous organosilicate glass (SiCOH) with two methyl groups to three Si", "note": "r²SCAN's cells give 0.68, 0.73 and 0.34. Some have doubts on their state or path.", "r²SCAN": 0.58, "PBEsol": 0.54, "HSE06": 0.57, "DD-PBE0": 0.55}, {"member": "silicon-rich hydrogenated amorphous silicon nitride (SiN:H) with 13% H", "note": "Some have doubts on their state or path.", "r²SCAN": 8.28, "r²SCAN+rVV10": 8.25, "PBEsol": 7.2, "HSE06": 8.1, "DD-PBE0": 8.12}]}]}